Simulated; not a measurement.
{"formula": "Ra3VO5", "space_group": "I4/mcm", "property": "band gap", "method": {"name": "HSE06, without phonons or spin–orbit coupling, but for the values that name the coupling", "program": "dft", "known_error": "In our tests on seven magnetic oxides of Ti or V, HSE06's gap was 0.9 to 2.2 eV wider than the measured one."}, "notes": ["HSE06's band edges were sought on its k-mesh, at points where the ground state's bands lie at or near their edges, and where its own levels pointed to a narrower gap. So a place that symmetry doesn't fix is usually taken from those bands, and is only rough.", "Excitations within a partly filled d shell can absorb light far below this gap.", "That is with the moments along c, and is only an estimate, since a magnet's band edges may be other states in the two methods.", "Coordinates of k are in the reciprocal axes of the conventional cell.", "The remaining notes are on the crystal's structure and ground state.", "Nearly all the compounds of Ra from which the hull is built are copies of like elements' compounds, so a missing competing phase is likelier than usual.", "r²SCAN+U can choose the wrong magnetic order, or give one to a crystal that really has none.", "A U can give moments to a compound with one d electron that really has none, as it does the metal SrVO₃, and VO₂, whose ions really pair."], "caution": "The crystal's structure or ground state is in some doubt; see the notes after the results.", "structure": {"cell": {"a": 7.506, "c": 12.083}, "sites": [["Ra", "4a", 0, 0, 0.25], ["Ra", "8h", 0.1811, 0.6811, 0], ["V", "4b", 0, 0.5, 0.25], ["O", "4c", 0, 0, 0], ["O", "16l", 0.1323, 0.6323, 0.3422]], "relaxed_in": "r²SCAN+U (U = 1 eV on V)", "starting_structure": "a guess, made by putting other elements into another crystal's structure, with its cell estimated from like compounds, by learned potentials and a fit to DFT's volumes"}, "values": {"band_gap_eV": 2.58, "gap_type": "indirect", "valence_top_at": "zone-boundary point k = (0.5, 0.5, 0.5)", "conduction_bottom_at": "near k = (0, 0, 0.5)", "least_direct_gap_eV": 2.64, "least_direct_gap_at": "zone-boundary point k = (0.5, 0.5, 0)", "band_gap_with_spin_orbit_eV": 2.58, "sizes_of_the_largest_moments_within_atomic_spheres_μB": {"V": 0.72}}, "ground_state": {"method": "r²SCAN+U", "program": "dft", "energy_above_hull_meV_per_atom": 0, "band_gap_eV": 1.06, "band_gap_with_spin_orbit_eV": 1.06, "magnetic_order": "antiferromagnetic", "kind_of_order_is_decided_in_this_method": false}, "notes_on_the_results": {"notes": ["Spin–orbit coupling doesn't change the gap in r²SCAN+U on this structure, and so is taken not to change HSE06's.", "The remaining notes are on the crystal's structure and ground state.", "The magnetic order is undecided, since the lowest states are too close to rank with confidence.", "The gap depends on the order: in r²SCAN+U and on the same k-points, another state, with a net moment of 1.0 μB per formula unit, has a gap that is 0.20 eV narrower."]}, "run_times": {"this_property": ["HSE06 single point with band energies (18 atoms, 16 k-points, bands at 4 k-points, spin-polarised): 76 s on 32 vCPUs (Intel Xeon)."]}}